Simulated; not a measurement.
{"formula": "MnNbO3", "space_group": "P-1", "property": "relaxed structure and formation energy", "method": {"name": "r²SCAN+U (U = 1.7 eV on Mn)", "program": "dft", "known_error": "On oxides and halides with a U in our tests, it missed measured formation enthalpies by 0.03 eV per atom and volumes by 1% on average. Its competing phases and elements may have used any of our builds. Put on one zero, their energies agreed within 0.13 meV per atom in nine of ten, but about one magnetic run in fifty ended in another state."}, "notes": ["A learned potential took the relaxation's first steps, and DFT finished it. No distortion of lower symmetry was looked for, except any that an order of spins or orbitals brings, so the crystal may be unstable against one.", "The hull is built from a list of measured and predicted phases of these elements, in the same method. Most of those were relaxed by a learned potential and then loosely by DFT, which in a few left the potential's cell as it was.", "The energies of the metals with a U, and of O₂, F₂ and Cl₂, each have a shift that is fitted to measured formation enthalpies.", "A label such as O1 counts that element's sites, in the structure's order.", "The formation energy is relative to Mn's fitted energy, bcc Nb and O₂'s fitted energy.", "Our list of phases has no other structure of this formula, so none was compared.", "In our tests on oxides, the gap in r²SCAN with a U missed measured ones by 0.5 eV on average, and was about as often too wide as too narrow.", "r²SCAN+U can choose the wrong magnetic order, or give one to a crystal that really has none."], "values": {"formation_energy_eV_per_atom": -2.539, "energy_above_hull_meV_per_atom": 43, "band_gap_eV": 0.82, "gap_is_direct": false, "least_direct_gap_eV": 0.97, "density_g_per_cm3": 5.53, "volume_Å3_per_atom": 11.76, "magnetic_order": "antiferromagnetic", "kind_of_order_is_decided_in_this_method": true, "net_moment_μB_per_formula_unit": 0.0, "dimensions_of_bonding": 3, "is_polar": false, "nearest_neighbours_Å": {"Nb–O": 1.93, "Mn–O": 2.08}, "neighbours": {"Mn": "6 O at 2.08 to 2.37 Å [MnO₆ octahedron, uneven bonds, angles 73 to 107°]", "Nb": "6 O at 1.93 to 2.27 Å and 1 Nb at 2.66 Å [NbO₆ octahedron, uneven bonds, angles 79 to 102°]", "O1": "2 Nb at 2.03 and 2.13 Å and 2 Mn at 2.12 and 2.28 Å", "O2": "2 Nb at 1.93 and 2.27 Å and 2 Mn at 2.12 and 2.37 Å", "O3": "2 Nb at 2.03 and 2.09 Å and 2 Mn at 2.08 and 2.24 Å"}, "shortest_distances_of_other_pairs_Å": {"Mn–Nb": 3.05, "Mn–Mn": 3.07}, "lowest_mixture_of_other_formulas": [{"formula": "Mn4Nb2O9", "space_group": "P-3c1", "share_of_atoms": 0.5, "formation_energy_eV_per_atom": -2.533, "structure_is_from": "the Materials Project"}, {"formula": "Mn3Nb6O11", "space_group": "P-3m1", "share_of_atoms": 0.286, "formation_energy_eV_per_atom": -2.458, "structure_is_from": "the Materials Project"}, {"formula": "MnNb2O6", "space_group": "Pbcn", "share_of_atoms": 0.214, "formation_energy_eV_per_atom": -2.861, "structure_is_from": "the Materials Project"}], "energy_above_that_mixture_meV_per_atom": 43}, "structure": {"cell": {"a": 5.137, "b": 5.236, "c": 5.702, "alpha": 66.43, "beta": 64.26, "gamma": 61.34}, "sites": [["Mn", "2i", 0.1391, 0.1501, 0.0726], ["Nb", "2i", 0.3667, 0.3608, 0.4639], ["O", "2i", 0.0463, 0.4727, 0.2626], ["O", "2i", 0.2795, 0.9327, 0.7204], ["O", "2i", 0.4455, 0.7447, 0.2351]], "relaxed_in": "r²SCAN+U (U = 1.7 eV on Mn)", "before_relaxation": {"source": "a calculated one from the Open Quantum Materials Database", "space_group": "R-3", "cell": {"a": 5.261, "c": 14.68}, "sites": [["Mn", "6c", 0, 0, 0.1447], ["Nb", "6c", 0, 0, 0.3484], ["O", "18f", 0.0103, 0.313, 0.2527]]}}, "notes_on_the_results": {"notes": ["The crystal's relaxation began in space group R-3 with 10 atoms in the primitive cell, and didn't keep that symmetry.", "Through its 6 O, Mn shares a face with 1 Nb, edges with 3 Mn, and corners with 9 Nb. Through its 6 O, Nb shares a face with 1 Mn, edges with 3 Nb, and corners with 9 Mn.", "Occupations of the d shells' natural orbitals, out of 1 for each spin, with U = 1.7 eV on Mn: Mn, majority 1.00, 0.99 × 2, 0.98 × 2 and minority 0.09, 0.08, 0.04, 0.03 × 2.", "The band gap is indirect, from the zone-boundary point k = (0, 0, 0.5) to the zone-boundary point k = (0, 0.5, 0.5). The least direct gap lies at the zone-boundary point k = (0, 0.5, 0). Here k is in the reciprocal axes of the conventional cell."]}, "run_times": {"relaxation_and_ground_state": ["The learned potential PET-OMat, first guess at the structure, which DFT may not use (10 atoms): 17 s on 4 vCPUs (AMD EPYC).", "r²SCAN+U single point, 2 runs (10 atoms, spin-polarised): 18 s (98 k-points) and 19 s (196 k-points, light settings) on 4 vCPUs (AMD EPYC).", "r²SCAN+U search for the lowest filling of the orbitals, 2 runs (10 atoms, spin-polarised, light settings): 5 s (25 k-points) and 34 s (3×3×3 k-mesh) on 4 vCPUs (AMD EPYC).", "r²SCAN+U single point, 9 runs (10 atoms, spin-polarised): from 8 s (98 k-points) to 23 s (5×5×5 k-mesh, light settings) on 4 vCPUs (AMD EPYC), summing to 2.3 min.", "r²SCAN+U single point, 36 runs (spin-polarised): from 6 s (10 atoms, 144 k-points, light settings) to 72 s (20 atoms, 400 k-points) on 16 vCPUs, summing to 11 min.", "r²SCAN+U relaxation, 7 runs (spin-polarised): from 26 s (10 atoms, 7×7×7 k-mesh, 7 steps) to 1.8 min (40 atoms, 45 k-points, 16 steps) on 16 vCPUs (AMD EPYC), summing to 7.1 min.", "r²SCAN+U single point with band energies, 2 runs (10 atoms, 7×7×7 k-mesh, spin-polarised): 24 s (bands at 51 k-points) and 47 s (bands at 546 k-points) on 16 vCPUs (AMD EPYC).", "Together these used 5.4 vCPU-hours."]}}